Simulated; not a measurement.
{"formula": "Sr2Ge", "space_group": "Fm-3m", "property": "refractive index and optical absorption", "method": {"name": "r²SCAN by independent particles, moved to HSE06's gap, without excitons, local fields, phonons or spin–orbit coupling", "program": "dft", "known_error": "In our tests on 54 crystals with direct gaps over 1.2 eV, it missed the refractive index measured below the gap by 3% on average, while Abbe numbers were about a quarter too high, and absorption near the edge was often only half the measured."}, "caution": "Some of these results are doubtful; see the notes after them.", "values": {"refractive_index_at_long_wavelengths": 3.17, "electronic_permittivity": 10.1, "refractive_index_at_589_nm": 3.82, "abbe_number": null, "onset_of_direct_absorption_at_1_per_μm_eV": 0.77, "onset_above_band_gap_eV": 0.01, "onset_of_direct_absorption_at_10_per_μm_eV": 2.0, "direct_absorption_at_589_nm_per_μm": 13, "efficiency_of_an_ideal_solar_cell_0.5_μm_thick_by_direct_absorption_percent": 24.8}, "structure": {"cell": {"a": 7.646}, "sites": [["Sr", "8c", 0.25, 0.25, 0.25], ["Ge", "4a", 0, 0, 0]], "relaxed_in": "r²SCAN", "starting_structure": "a calculated one from the Alexandria database"}, "ground_state": {"method": "r²SCAN", "program": "dft", "energy_above_hull_meV_per_atom": 7, "magnetic_order": "none"}, "notes_on_the_results": {"notes": ["Every transition is moved up by 0.20 eV, which makes the least direct gap 0.76 eV, as in HSE06. That is also its band gap.", "The transition across r²SCAN's least direct gap, at X, is weak: its Kane energy 2|p|²/m is 0.36 eV, as a mean over polarisations. That is summed over the 2 transitions within about 0.03 eV of the lowest. The first transition at that point whose mean Kane energy is 1 eV or more lies 1.34 eV higher.", "Up to 8 eV, the mean ε₂, smoothed by 0.1 eV, has peaks of 4.0 at 1.3 eV, 14 at 2.7 eV, 15 at 3.4 eV and 7.2 at 4.8 eV.", "Light of 589 nm lies above the direct gap, so the index there is the real part of a complex one, which we haven't tested and which can change fast with the wavelength. The index rises by 0.4576 from 656 to 486 nm, for an Abbe number of 6.2, which doesn't count, since the crystal absorbs at or near those wavelengths.", "Sunlight (AM1.5G) offers 57.0 mA/cm² above the band gap of 0.76 eV, of which a film 500 nm thick on a mirror, with no reflection at its front, absorbs 56.1. With only the radiative loss of a perfect absorber with that gap, a film's efficiency would be 24.8%.", "The onsets share the error of HSE06's gap. In our tests on 27 semiconductors to which it gave under 1 eV, HSE06 missed the measured gap by 0.2 eV on average.", "The remaining notes are on the crystal's structure and ground state.", "The crystal lies 7 meV per atom above another structure of this formula, a measured one (COD 1520914) in space group Pnma.", "At its size, the gap in r²SCAN is typically 20 to 40% too narrow, by our tests, and can be under half the real one."]}, "run_times": {"this_property": ["HSE06 single point with band energies (3 atoms, 5×5×5 k-mesh, bands at 3 k-points): 6 s on 16 vCPUs (AMD EPYC).", "r²SCAN single point with independent-particle optics (3 atoms, 7×7×7 k-mesh, 47 bands, k·p interpolation between the k-points): 12 s on 4 vCPUs (AMD EPYC).", "r²SCAN single point with independent-particle optics (3 atoms, 7×7×7 k-mesh, 1 k-point for the optics, 16 empty bands): 5 s on 4 vCPUs (AMD EPYC).", "Together these used 2.7 vCPU-minutes."]}}